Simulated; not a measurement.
{"material": "amorphous La₀.₈Mg₀.₂O₁.₄ on Ga₂AsSb", "family": "amorphous insulators on silicon, germanium and other cubic channels", "design": {"channel": "Ga2AsSb", "host": "La", "guest": "Mg", "share": 0.2, "nitrogen": 0}, "what": "one cell of amorphous La₀.₈Mg₀.₂O₁.₄", "formula": "La32Mg8O56", "method": "Quenched from the melt with the learned potential PET-MAD, which also gave the vibrations, and relaxed with its cell in r²SCAN (our DFT code). The gap with vibrations is from one snapshot, so its difference from the gap at rest is noisy. A gap is at Γ. It passes over one filled level for every 20 anions, and up to as many empty ones that are spread over fewer than ten atoms. The optical permittivity is from r²SCAN in VASP.", "check_against_measurements": {"summary": "This method failed its check, against internal photoemission from one group on 12 channels and photoemission from seven groups on silicon. Between channels, a change in the insulator's conduction edge over the channel's valence edge was 0.68 eV off (root mean square), where 0.5 was allowed and predicting no change gives 0.70. A change of insulator was 0.69 eV off for electrons, against 0.64, and 0.87 for holes, against 0.92. Without silica, both were about twice as far off as predicting no change. Against internal photoemission, the conduction edges of insulators other than silica lay 0.5 eV too low on silicon, on average, and 0.5 eV too high on germanium. Barriers for holes were 0.7 eV too high on average, and Al₂O₃'s and HfO₂'s on silicon 0.9 to 2.3 eV too high. Nine of the alloy channels weren't compared, SiGe among them. The channel's gap, which the barrier for electrons subtracts, is unchecked, as are the density, the permittivity and the bonds.", "properties": {}}, "caveats": ["By our own rule, a cell is partly crystallised if its cations' strongest Bragg peak is over half a perfect crystal's. Glassy ones have 0.15 to 0.4 of it, and some lie between.", "The hybrid's gaps of these glasses can miss those of real films by about 2 eV either way. Silica's is 9.9 eV against a measured 8.9 (Afanas'ev and Stesmans, 2000)."], "quench_ps": 14.1, "partly_crystallised": false, "density_g_cm3": 5.564, "optical_permittivity_zz": 3.977, "gap_ev": {"r2scan": 3.691, "hse06": 4.653, "dielectric_dependent_pbe0": 5.399, "dielectric_dependent_pbe0_with_vibrations": 5.123}, "cations": {"La": {"anions_around": 6.062, "median_bond_angstrom": 2.44}, "Mg": {"anions_around": 4.625, "median_bond_angstrom": 2.009}}, "largest_force_left_ev_angstrom": 0.05, "structure_from_learned_potential": {"lattice_angstrom": [[11.767, 0.0, 0.0], [0.0, 11.767, 0.0], [0.0, 0.0, 11.767]], "sites_fractional": [["La", 0.3716, 0.4192, 0.2673], ["La", 0.859, 0.0738, 0.0651], ["O", 0.9929, 0.055, 0.5016], ["La", 0.5605, 0.1583, 0.4343], ["O", 0.6312, 0.9277, 0.77], ["O", 0.8015, 0.4021, 0.9098], ["O", 0.4982, 0.1379, 0.8828], ["La", 0.7541, 0.5932, 0.4001], ["O", 0.0854, 0.8414, 0.8268], ["La", 0.1269, 0.2881, 0.1072], ["O", 0.3978, 0.8222, 0.7305], ["O", 0.6701, 0.4924, 0.5692], ["La", 0.592, 0.8752, 0.3381], ["Mg", 0.9645, 0.4509, 0.5835], ["O", 0.3172, 0.4451, 0.4568], ["O", 0.3147, 0.3537, 0.7047], ["O", 0.8589, 0.102, 0.6956], ["O", 0.9733, 0.3836, 0.1995], ["O", 0.7014, 0.775, 0.4763], ["Mg", 0.7321, 0.3374, 0.5319], ["La", 0.4635, 0.9247, 0.8869], ["O", 0.3179, 0.9998, 0.0084], ["La", 0.153, 0.4753, 0.8006], ["O", 0.425, 0.8013, 0.4387], ["La", 0.5832, 0.6187, 0.0828], ["O", 0.5372, 0.4672, 0.9014], ["La", 0.0357, 0.9798, 0.3211], ["O", 0.7657, 0.1683, 0.9132], ["O", 0.0148, 0.1374, 0.208], ["Mg", 0.6543, 0.3588, 0.2525], ["La", 0.1942, 0.3006, 0.5385], ["La", 0.0519, 0.5249, 0.3279], ["La", 0.4258, 0.6237, 0.823], ["La", 0.3051, 0.182, 0.8021], ["O", 0.1934, 0.4665, 0.1809], ["O", 0.9072, 0.619, 0.2402], ["O", 0.6546, 0.72, 0.2386], ["La", 0.8904, 0.5016, 0.0599], ["O", 0.9282, 0.5888, 0.4923], ["O", 0.9898, 0.9111, 0.1351], ["O", 0.5328, 0.3475, 0.3702], ["La", 0.8364, 0.7899, 0.1662], ["La", 0.2716, 0.6298, 0.541], ["La", 0.7483, 0.5103, 0.7536], ["O", 0.0117, 0.0819, 0.9235], ["O", 0.1281, 0.4891, 0.5947], ["O", 0.2948, 0.5222, 0.9406], ["La", 0.4188, 0.1457, 0.0951], ["O", 0.2328, 0.9573, 0.3455], ["O", 0.6598, 0.6835, 0.765], ["O", 0.7576, 0.9175, 0.0245], ["O", 0.2876, 0.2229, 0.2277], ["O", 0.5926, 0.2552, 0.612], ["La", 0.4801, 0.415, 0.5754], ["La", 0.5684, 0.7788, 0.6192], ["Mg", 0.2291, 0.8183, 0.7453], ["O", 0.7253, 0.2203, 0.1744], ["O", 0.0067, 0.325, 0.4655], ["O", 0.3455, 0.1453, 0.4875], ["O", 0.9479, 0.5533, 0.7441], ["O", 0.4506, 0.603, 0.6245], ["La", 0.8041, 0.966, 0.524], ["La", 0.9311, 0.2603, 0.8327], ["La", 0.6639, 0.1214, 0.7476], ["La", 0.7746, 0.8144, 0.8572], ["Mg", 0.255, 0.5908, 0.0842], ["O", 0.8194, 0.9378, 0.3228], ["O", 0.7667, 0.3972, 0.372], ["O", 0.4992, 0.7507, 0.9594], ["O", 0.4727, 0.0458, 0.2786], ["O", 0.2023, 0.7472, 0.0966], ["O", 0.4819, 0.3408, 0.1103], ["O", 0.7892, 0.6709, 0.003], ["O", 0.4003, 0.6051, 0.1794], ["O", 0.5927, 0.9822, 0.5194], ["La", 0.6523, 0.3125, 0.9965], ["La", 0.1345, 0.9109, 0.0032], ["La", 0.3197, 0.9481, 0.5422], ["Mg", 0.3975, 0.3981, 0.9741], ["O", 0.1718, 0.8228, 0.5855], ["O", 0.2264, 0.6485, 0.7432], ["O", 0.8865, 0.8538, 0.6757], ["O", 0.2931, 0.2659, 0.9744], ["O", 0.0419, 0.3845, 0.9502], ["O", 0.0921, 0.2209, 0.6988], ["La", 0.007, 0.7078, 0.6415], ["La", 0.0384, 0.0076, 0.7192], ["O", 0.1873, 0.6696, 0.3621], ["La", 0.8823, 0.2479, 0.3148], ["Mg", 0.9256, 0.2024, 0.5713], ["La", 0.3041, 0.7763, 0.2613], ["Mg", 0.3175, 0.0979, 0.3291], ["O", 0.8537, 0.3433, 0.6518], ["O", 0.2527, 0.0038, 0.7321], ["O", 0.7723, 0.176, 0.4763], ["O", 0.7002, 0.4631, 0.1298]]}, "structure_after_r2scan": {"lattice_angstrom": [[11.823, -0.067, 0.003], [-0.067, 11.9, 0.06], [0.003, 0.06, 11.742]], "sites_fractional": [["La", 0.3727, 0.4161, 0.2676], ["La", 0.8611, 0.0727, 0.0615], ["O", 0.9915, 0.0581, 0.498], ["La", 0.5595, 0.1585, 0.434], ["O", 0.631, 0.9284, 0.7698], ["O", 0.7987, 0.4033, 0.9087], ["O", 0.4998, 0.1393, 0.8847], ["La", 0.7563, 0.5959, 0.4025], ["O", 0.0856, 0.8392, 0.8282], ["La", 0.1271, 0.2932, 0.1073], ["O", 0.3974, 0.8248, 0.7377], ["O", 0.6699, 0.4917, 0.5684], ["La", 0.5878, 0.8737, 0.3401], ["Mg", 0.9653, 0.451, 0.5853], ["O", 0.3195, 0.4413, 0.4583], ["O", 0.3122, 0.3485, 0.7065], ["O", 0.8552, 0.1007, 0.6941], ["O", 0.9729, 0.3867, 0.1972], ["O", 0.6972, 0.7747, 0.4772], ["Mg", 0.7313, 0.3383, 0.53], ["La", 0.4681, 0.9229, 0.892], ["O", 0.3175, 0.0023, 0.0019], ["La", 0.1562, 0.4725, 0.803], ["O", 0.4244, 0.8021, 0.4406], ["La", 0.5844, 0.6204, 0.0881], ["O", 0.537, 0.4612, 0.8891], ["La", 0.0352, 0.9866, 0.318], ["O", 0.7646, 0.171, 0.9129], ["O", 0.0099, 0.1424, 0.2019], ["Mg", 0.658, 0.362, 0.2542], ["La", 0.1933, 0.2996, 0.5405], ["La", 0.0494, 0.5228, 0.3285], ["La", 0.4275, 0.6239, 0.8251], ["La", 0.3093, 0.176, 0.8031], ["O", 0.1955, 0.4659, 0.1832], ["O", 0.9086, 0.62, 0.2387], ["O", 0.656, 0.7219, 0.2404], ["La", 0.8873, 0.5033, 0.0588], ["O", 0.9289, 0.5901, 0.4951], ["O", 0.9927, 0.9121, 0.1335], ["O", 0.5356, 0.3478, 0.3709], ["La", 0.8379, 0.7912, 0.1677], ["La", 0.2706, 0.6252, 0.5436], ["La", 0.7468, 0.5115, 0.7523], ["O", 0.0077, 0.0788, 0.9184], ["O", 0.1294, 0.4859, 0.5974], ["O", 0.299, 0.5207, 0.9439], ["La", 0.4148, 0.1469, 0.0947], ["O", 0.2317, 0.9571, 0.3436], ["O", 0.6625, 0.6845, 0.7642], ["O", 0.7589, 0.9164, 0.0258], ["O", 0.2862, 0.2221, 0.228], ["O", 0.5908, 0.2551, 0.6125], ["La", 0.4805, 0.4142, 0.5785], ["La", 0.5664, 0.7811, 0.6212], ["Mg", 0.2287, 0.8158, 0.7467], ["O", 0.726, 0.2262, 0.1757], ["O", 0.0075, 0.3285, 0.4635], ["O", 0.3443, 0.1431, 0.4882], ["O", 0.9494, 0.5504, 0.7455], ["O", 0.4501, 0.6025, 0.6272], ["La", 0.8051, 0.9671, 0.5228], ["La", 0.9278, 0.2636, 0.8307], ["La", 0.6643, 0.1214, 0.7461], ["La", 0.7739, 0.8151, 0.8575], ["Mg", 0.2608, 0.5903, 0.0873], ["O", 0.8289, 0.9354, 0.3248], ["O", 0.7705, 0.4024, 0.3715], ["O", 0.5033, 0.7499, 0.9623], ["O", 0.4718, 0.0463, 0.2771], ["O", 0.2107, 0.7471, 0.094], ["O", 0.4779, 0.3397, 0.1058], ["O", 0.7927, 0.6737, 0.0043], ["O", 0.404, 0.604, 0.1848], ["O", 0.5936, 0.9832, 0.5167], ["La", 0.6512, 0.312, 0.9965], ["La", 0.1369, 0.9076, 0.002], ["La", 0.3155, 0.9474, 0.5406], ["Mg", 0.398, 0.3944, 0.9667], ["O", 0.1742, 0.8154, 0.5851], ["O", 0.2273, 0.6467, 0.747], ["O", 0.8881, 0.8539, 0.6753], ["O", 0.2893, 0.2646, 0.9711], ["O", 0.0405, 0.3848, 0.949], ["O", 0.0799, 0.2219, 0.693], ["La", 0.0073, 0.707, 0.6467], ["La", 0.0347, 0.0088, 0.7223], ["O", 0.1876, 0.6641, 0.3631], ["La", 0.882, 0.2509, 0.3141], ["Mg", 0.9274, 0.2037, 0.5724], ["La", 0.3008, 0.7751, 0.2649], ["Mg", 0.318, 0.0975, 0.3293], ["O", 0.8515, 0.3431, 0.6508], ["O", 0.2459, 0.0052, 0.726], ["O", 0.7699, 0.1778, 0.4735], ["O", 0.698, 0.4657, 0.1288]]}, "run_times": ["r²SCAN and HSE06 on the channel's crystal in our DFT code (8 atoms): 91 s on 16 vCPUs (AMD EPYC).", "melt, quench and vibrations of the glass with PET-MAD, 6 runs (96 atoms): 672 to 782 s each on 4 vCPUs (Intel Xeon).", "r²SCAN relaxation of the glass in our DFT code, 6 runs (96 atoms): 94 to 1,003 s each on 16 vCPUs (AMD EPYC).", "levels of the glass in our DFT code, once with HSE06 and twice with dielectric-dependent PBE0, 6 runs (96 atoms): 298 to 543 s each on 16 vCPUs (AMD EPYC, Intel Xeon).", "melt and quench of the insulator on the channel with PET-MAD, 10 runs (232 atoms): 856 to 1,447 s each on 16 vCPUs (AMD EPYC, Intel Xeon).", "r²SCAN relaxation of the stack in our DFT code, 10 runs (232 atoms): 321 to 669 s each on 16 vCPUs (Intel Xeon)."]}